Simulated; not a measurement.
{"formula": "YNbCo2Sb2", "space_group": "Pmn2_1", "property": "relaxed structure and formation energy", "method": {"name": "r²SCAN", "program": "dft", "known_error": "On compounds other than oxides and halides in our tests, it missed measured formation enthalpies by 0.06 eV per atom and volumes by 1.6% on average. Its competing phases and elements may have used one too. Put on one zero, their energies agreed within 0.13 meV per atom in nine of ten, but about one magnetic run in fifty ended in another state."}, "notes": ["A learned potential took the relaxation's first steps, and DFT finished it. No distortion of lower symmetry was looked for, except any that an order of spins or orbitals brings, so the crystal may be unstable against one.", "The values with spin–orbit coupling rest on a further run, with no atom moved. All the others leave it out.", "The hull is built from a list of measured and predicted phases of these elements, in the same method. Most of those were relaxed by a learned potential and then loosely by DFT, which in a few left the potential's cell as it was.", "In our tests the cohesive energies of 22 transition metals missed by 0.4 eV per atom on average, and a compound carries its elements' errors in proportion.", "A label such as Co1 counts that element's sites, in the structure's order.", "Our list of phases has no other structure of this formula, so none was compared.", "r²SCAN puts the magnetic metals Cr, Fe and Co too low in energy beside many of their compounds, so one that has been made can seem unstable, most of all where that element is among its competing phases. In our tests, the formation energies of CoSb, Co₂P, Zr₂Co, HfCo₂, FeGe, FeSi and Cr₃Si lay about 0.1 to 0.2 eV per atom above measured ones, but those of Pt's alloys with Cr or Fe (CrPt₃, FePt, FePt₃ and Fe₃Pt) lay about as far below."], "caution": "Some of these results are doubtful; see the notes after them.", "structure": {"cell": {"a": 4.304, "b": 8.684, "c": 6.119}, "sites": [["Y", "2a", 0, 0.1223, 0], ["Nb", "2a", 0, 0.6212, 0.0164], ["Co", "2a", 0, 0.3899, 0.2731], ["Co", "2a", 0, 0.8445, 0.2309], ["Sb", "2a", 0, 0.1363, 0.4993], ["Sb", "2a", 0, 0.6209, 0.5197]], "relaxed_in": "r²SCAN", "before_relaxation": {"source": "a calculated one from the Open Quantum Materials Database", "space_group": "Pmn2_1", "cell": {"a": 4.318, "b": 8.704, "c": 6.14}, "sites": [["Y", "2a", 0, 0.122, 0], ["Nb", "2a", 0, 0.621, 0.0128], ["Co", "2a", 0, 0.3892, 0.2706], ["Co", "2a", 0, 0.8465, 0.2326], ["Sb", "2a", 0, 0.1353, 0.4986], ["Sb", "2a", 0, 0.6212, 0.5174]]}}, "values": {"formation_energy_eV_per_atom": -0.576, "energy_above_hull_meV_per_atom": 69, "cohesive_energy_eV_per_atom": 4.76, "band_gap_eV": 1.0, "gap_is_direct": false, "least_direct_gap_eV": 1.12, "density_g_per_cm3": 7.89, "volume_Å3_per_atom": 19.06, "magnetic_order": "none", "formation_energy_with_spin_orbit_eV_per_atom": -0.575, "band_gap_with_spin_orbit_eV": 0.98, "least_direct_gap_with_spin_orbit_eV": 1.12, "dimensions_of_bonding": 3, "is_polar": true, "nearest_neighbours_Å": {"Nb–Co": 2.34, "Co–Sb": 2.51, "Y–Co": 2.72}, "neighbours": {"Y": "4 Co (2 at 2.72, 1 at 2.80 and 1 at 2.86 Å) and 6 Sb at 3.06 to 3.11 Å", "Nb": "4 Co (1 at 2.34, 1 at 2.55 and 2 at 2.62 Å) and 6 Sb (4 at 3.01, 1 at 3.04 and 1 at 3.08 Å)", "Co1": "4 Sb (1 at 2.51, 1 at 2.60 and 2 at 2.65 Å), 3 Nb (1 at 2.55 and 2 at 2.62 Å) and 1 Y at 2.86 Å", "Co2": "1 Nb at 2.34 Å, 4 Sb (2 at 2.58, 1 at 2.63 and 1 at 3.02 Å) and 3 Y (2 at 2.72 and 1 at 2.80 Å)", "Sb1": "4 Co (2 at 2.58, 1 at 2.60 and 1 at 3.02 Å), 2 Nb at 3.01 Å and 4 Y (1 at 3.06, 1 at 3.07 and 2 at 3.11 Å)", "Sb2": "4 Co (1 at 2.51, 1 at 2.63 and 2 at 2.65 Å), 4 Nb (2 at 3.01, 1 at 3.04 and 1 at 3.08 Å) and 2 Y at 3.10 Å"}, "shortest_distances_of_other_pairs_Å": {"Co–Co": 3.96}, "lowest_mixture_of_other_formulas": [{"formula": "Nb4Co5Sb5", "space_group": "I-4", "share_of_atoms": 0.467, "formation_energy_eV_per_atom": -0.366, "structure_is_from": "OQMD"}, {"formula": "YSb", "space_group": "Fm-3m", "share_of_atoms": 0.333, "formation_energy_eV_per_atom": -1.399, "structure_is_from": "the Materials Project"}, {"formula": "Co", "share_of_atoms": 0.133}, {"formula": "NbCo", "space_group": "Pm-3m", "share_of_atoms": 0.067, "formation_energy_eV_per_atom": -0.127, "structure_is_from": "the Materials Project"}], "energy_above_that_mixture_meV_per_atom": 69}, "notes_on_the_results": {"notes": ["The formation energy is relative to hcp Y (ferromagnetic in r²SCAN, unlike the real metal; the moments lower it by about 40 meV per atom), bcc Nb, ferromagnetic fcc Co (lower in r²SCAN than its usual form) and rhombohedral Sb.", "No moments survive from a start with parallel spins.", "The band gap is indirect, from the zone-boundary point k = (0, 0, 0.5) to the zone-boundary point k = (0.5, 0, 0). The least direct gap lies at a point near k = (0, 0, 0.43). Here k is in the reciprocal axes of the conventional cell.", "Without spin–orbit coupling, a narrow gap in r²SCAN of a compound of Sb, Te, Hg or Tl can be too wide as well as too narrow."]}, "run_times": {"relaxation_and_ground_state": ["The learned potential PET-OMat, first guess at the structure, which DFT may not use (12 atoms): 14 s on 4 vCPUs (AMD EPYC).", "r²SCAN single point, 3 runs (12 atoms): from 13 s (36 k-points) to 33 s (180 k-points) on 4 vCPUs (AMD EPYC), summing to 77 s.", "r²SCAN relaxation (12 atoms, 54 k-points, 5 steps): 23 s on 4 vCPUs (AMD EPYC).", "r²SCAN single point with band energies (12 atoms, 54 k-points, bands at 84 k-points): 17 s on 16 vCPUs (AMD EPYC).", "r²SCAN single point with band energies, 3 runs (12 atoms, 54 k-points): from 16 s (bands at 4 k-points) to 30 s (bands at 31 k-points) on 4 vCPUs (AMD EPYC), summing to 69 s.", "r²SCAN+SOC single point with band energies (12 atoms, 36 k-points, bands at 14 k-points): 23 s on 16 vCPUs (AMD EPYC).", "Together these used 23 vCPU-minutes."]}}